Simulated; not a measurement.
{"formula": "Hf3Zn2Al4", "space_group": "C2/m", "property": "orbital make-up of the electronic states", "method": {"name": "r²SCAN, with Löwdin's projections of the states", "program": "our DFT code", "known_error": "In our tests on 61 crystals, our DFT code and VASP agreed within 0.05 eV on a centre and 1 point on a share nine times in ten, but another choice of orbitals often changes a share by 10 to 60% of itself, and typically moves a centre by 0.1 eV, or by 0.3 for an early metal's d and 0.7 for a metal's p."}, "notes": ["Our DFT code projects the states on free atoms' orbitals, made orthogonal by Löwdin's method, and our own script averages over energy, so counts and shares are approximate.", "A shell's centre is the mean energy of the middle 80% of its filled states, over all its element's atoms, and its marks are the means around their 10% and 90% points. Its count includes its share of the bonds, so a formally empty shell has one too.", "In our tests against measurement (in arXiv:1505.05245 and arXiv:2007.11150), r²SCAN put the d states of Zn and Cd 1.6 to 3.2 eV too high.", "Energies are from the Fermi level, and states are counted down to −17 eV. A shell may have gaps between its marks, so its centre is a mean and needn't be a level. Weight in a distant band can pull a mark far out, and the centre too.", "Densities of states are of both spins, and are converged to about 5%, except beside narrow peaks and in dips. Those at the Fermi level are averaged over about 0.1 eV, so beside a steep edge they take in its tail.", "The rest of the states lies in shells that aren't named, such as most elements' outer s, or in no orbital, as between the atoms. Most metals' empty p shells aren't projected on, so their neighbours' counts and shares take in part of that weight.", "These states are calculated without spin–orbit coupling, which would split Hf 5d."], "structure": {"cell": {"a": 9.786, "b": 4.345, "c": 8.149, "beta": 117.66}, "sites": [["Hf", "2a", 0, 0, 0], ["Hf", "4i", 0.3352, 0, 0.3325], ["Zn", "4i", 0.3859, 0, 0.7183], ["Al", "4i", 0.0582, 0, 0.388], ["Al", "4i", 0.2784, 0, 0.9405]], "relaxed_in": "r²SCAN", "starting_structure": "a calculated one from the Alexandria database"}, "values": {"filled_shells": {"Hf 5d": {"electrons_per_atom": 3.4, "centre_eV": -2.43, "lower_mark_eV": -6.2, "upper_mark_eV": -0.6}, "Zn 3d": {"electrons_per_atom": 9.9, "centre_eV": -7.9, "lower_mark_eV": -8.1, "upper_mark_eV": -7.6}, "Al 3p": {"electrons_per_atom": 2.5, "centre_eV": -3.57, "lower_mark_eV": -7.5, "upper_mark_eV": -1.3}}, "states_at_the_fermi_level_per_eV_per_atom": 0.26, "mean_states_per_eV_per_atom_in_ranges_from_the_fermi_level": {"−1.5 to 0 eV": 0.42, "−0.3 to 0 eV": 0.27, "0 to 0.3 eV": 0.24, "0 to 1.5 eV": 0.49}, "shares_at_the_fermi_level_percent": {"Hf 5d": 71, "Al 3p": 17, "Zn 3d": 1, "the rest": 11}, "states_at_the_fermi_level_per_eV_per_atom_of_its_element": {"Hf 5d": 0.55, "Zn 3d": 0.013, "Al 3p": 0.099}}, "ground_state": {"method": "r²SCAN", "program": "our DFT code", "energy_above_hull_meV_per_atom": 54, "magnetic_order": "none"}, "notes_on_the_results": {"notes": ["Within 1.5 eV of the Fermi level the density of states, per eV and atom and averaged over about 0.1 eV, is highest (0.90) at +1.25 eV. Within 1.5 eV of the Fermi level it is lowest (0.23) at +0.15 eV."]}, "run_times": {"this_property": ["Our DFT code, r²SCAN single point with density of states (9 atoms, 10×10×10 k-mesh, 18×18×18 k-mesh for the density of states): 87 s on 16 vCPUs (AMD EPYC)."]}}